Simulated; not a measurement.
{"formula": "CuZnSe2", "space_group": "R3m", "property": "relaxed structure and formation energy", "method": {"name": "r²SCAN", "program": "dft", "known_error": "On compounds other than oxides and halides in our tests, it missed measured formation enthalpies by 0.06 eV per atom and volumes by 1.6% on average. Its competing phases and elements may have used any of our builds. Put on one zero, their energies agreed within 0.13 meV per atom in nine of ten, but about one magnetic run in fifty ended in another state."}, "notes": ["A learned potential took the relaxation's first steps, and DFT finished it. No distortion of lower symmetry was looked for, except any that an order of spins or orbitals brings, so the crystal may be unstable against one.", "The hull is built from a list of measured and predicted phases of these elements, in the same method. Most of those were relaxed by a learned potential and then loosely by DFT, which in a few left the potential's cell as it was.", "In our tests the cohesive energies of 22 transition metals missed by 0.4 eV per atom on average, and a compound carries its elements' errors in proportion.", "The states at the Fermi level are averaged over about 0.1 eV.", "A label such as Se1 counts that element's sites, in the structure's order.", "The formation energy is relative to fcc Cu, hcp Zn and trigonal Se.", "Our list of phases has no other structure of this formula, so none was compared."], "structure": {"cell": {"a": 3.913, "c": 19.367}, "sites": [["Cu", "3a", 0, 0, 0], ["Zn", "3a", 0, 0, 0.4973], ["Se", "3a", 0, 0, 0.3713], ["Se", "3a", 0, 0, 0.8757]], "relaxed_in": "r²SCAN", "before_relaxation": {"source": "a calculated one from the Alexandria database", "space_group": "R3m", "cell": {"a": 3.959, "c": 19.635}, "sites": [["Cu", "3a", 0, 0, 0], ["Zn", "3a", 0, 0, 0.4975], ["Se", "3a", 0, 0, 0.3714], ["Se", "3a", 0, 0, 0.8762]]}}, "values": {"formation_energy_eV_per_atom": -0.487, "energy_above_hull_meV_per_atom": 40, "cohesive_energy_eV_per_atom": 3.09, "band_gap_eV": 0.0, "states_at_fermi_level_per_eV_per_atom": 0.46, "unenhanced_sommerfeld_coefficient_mJ_per_K2_per_mol_of_atoms": 1.09, "density_g_per_cm3": 5.57, "volume_Å3_per_atom": 21.4, "magnetic_order": "none", "dimensions_of_bonding": 3, "is_polar": true, "nearest_neighbours_Å": {"Cu–Se": 2.38, "Zn–Se": 2.42}, "neighbours": {"Cu": "4 Se (3 at 2.38 and 1 at 2.41 Å) [CuSe₄ tetrahedron]", "Zn": "4 Se (3 at 2.42 and 1 at 2.44 Å) [ZnSe₄ tetrahedron]", "Se1": "3 Cu at 2.38 Å and 1 Zn at 2.44 Å", "Se2": "1 Cu at 2.41 Å and 3 Zn at 2.42 Å"}, "shortest_distances_of_other_pairs_Å": {"Cu–Zn": 3.9, "Cu–Cu": 3.91, "Zn–Zn": 3.91}, "lowest_mixture_of_other_formulas": [{"formula": "CuSe", "space_group": "P-3m1", "share_of_atoms": 0.5, "formation_energy_eV_per_atom": -0.203, "structure_is_from": "our own calculations"}, {"formula": "ZnSe", "space_group": "F-43m", "share_of_atoms": 0.5, "formation_energy_eV_per_atom": -0.851, "structure_is_from": "the Materials Project"}], "energy_above_that_mixture_meV_per_atom": 40}, "notes_on_the_results": {"notes": ["Through its 4 Se, Cu shares corners with 6 Cu (Cu–Se–Cu 111°) and 6 Zn. Through its 4 Se, Zn shares corners with 6 Cu and 6 Zn (Zn–Se–Zn 108°).", "The relaxed crystal is itself among the listed phases, one from Alexandria.", "No lower state came from starting with parallel or opposed spins."]}, "run_times": {"relaxation_and_ground_state": ["The learned potential PET-MAD, first guess at the structure, which DFT may not use (4 atoms): 11 s on 4 vCPUs (AMD EPYC).", "r²SCAN single point, 8 runs: from 6 s (4 atoms, 392 k-points, light settings) to 22 s (8 atoms, 196 k-points, spin-polarised, light settings) on 4 vCPUs (AMD EPYC), summing to 95 s.", "r²SCAN relaxation (4 atoms, 500 k-points, 5 steps): 14 s on 4 vCPUs (AMD EPYC).", "r²SCAN relaxation (4 atoms, 2,916 k-points, 5 steps): 19 s on 16 vCPUs (AMD EPYC).", "r²SCAN single point with band energies (4 atoms, 500 k-points, bands at 266 k-points): 14 s on 4 vCPUs (AMD EPYC).", "Together these used 14 vCPU-minutes."]}}